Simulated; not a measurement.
{"material": "amorphous Zr₈₃Hf₉Ti₈ oxide", "family": "amorphous high-κ oxides", "design": {"base": "Zr", "second": "Ti", "second_percent": 8, "third": "Hf", "third_percent": 9, "fourth": null, "fourth_percent": 0, "nitrogen": 0}, "nominal_atomic_percent": {"Hf": 3.0, "O": 66.67, "Ti": 2.67, "Zr": 27.67}, "method": "The learned potential PET-MAD-S 1.6 cooled 6 melts of about 100 atoms (starting temperature 3500 to 4100 K) at 77 to 720 K/ps, with its pressure corrected to DFT's, to 45% of their starting temperature, and then to 300 K in a few ps. r²SCAN+rVV10 then relaxed each glass's atoms and volume at 0 K. Springs kept the hot anions from pairing. So fast a quench leaves more disorder than a real glass has, and the composition may really crystallise or unmix. VASP then calculated the cells in r²SCAN+rVV10 at one k-point, without spin. A cell counts as relaxed if no force is over 0.15 eV/Å. A learned potential proposes how the ions follow a strain or a field, and directions in which it slides are pinned. That can leave one cell's modulus a fifth too high. The moduli are Voigt's averages, an upper bound. Neighbours are counted within 1.32 times the cation's usual distance to its three nearest anions, and their means are over the cations. The mean bond length averages each kind of bond's median. The formation energy is from the elements' crystals and molecules, whose runs had their own cutoff and k-meshes, with no correction. The electrons' responses are plain r²SCAN's. The spectrum is of independent electrons on a finer mesh, with the empty bands raised by HSE06's shift. Tauc's line is fitted where α is 30,000 to 200,000 per cm, and no gap is given where it ends well below the cells' lowest transitions. The index is at 633 nm, from ε∞ in a finite field, with that spectrum's dispersion.", "check_against_measurements": {"summary": "Against measurements on dense films and bulk glasses of oxides and oxynitrides, this method's mean error, and its root-mean-square error in a change, were: density 1% low and 5% (45 cases); Young's modulus 18% low and 21% (29 cases); index 1% high and 3% (34 cases); dielectric constant κ 3% low and 37% (76 cases); Tauc gap 13% low and 23% (31 cases, and 1 with no value). Over amorphous materials of all sorts, they were 1% high and 2% for 50 bond lengths, and 1% high and 13% for 53 coordination numbers. No formation energy or thermal conductivity was compared.", "properties": {"density": {"bar": "met", "least_change_taken_as_resolved": "12%"}, "Young's modulus": {"bar": "missed, with an error in a change of 21% (23% among films), against a bar of 11% and 64% for predicting no change", "least_change_taken_as_resolved": "26%"}, "refractive index": {"bar": "missed, with an error in a change of 4.1% among films, against a bar of 3.5% and 19% for predicting no change", "least_change_taken_as_resolved": "7%"}, "dielectric constant κ": {"bar": "missed, with an error in a change of 37% (45% among films), against a bar of 15% and 90% for predicting no change", "least_change_taken_as_resolved": "57%"}, "Tauc gap": {"bar": "missed, with an error in a change of 23%, against a bar of 9% and 39% for predicting no change", "least_change_taken_as_resolved": "26%"}, "mean bond length": {"bar": "missed, with an error in a change of 2.7% among films, against a bar of 2% and 22% for predicting no change", "least_change_taken_as_resolved": "4%"}, "mean coordination number": {"bar": "missed, with an error in a change of 13% (15% among films), against a bar of 10% and 69% for predicting no change", "least_change_taken_as_resolved": "17%"}}}, "known_limit": "In the comparison with measurements, five of nine films with much La or Zr had a calculated κ of 1.6 to 1.8 times the measured one, though two of LaLuO₃ had a third too little. So a rise in κ that comes from adding either may not be real.", "density_g_per_cm3": {"mean": 5.633, "standard_error": 0.042, "cells": 6}, "youngs_modulus_gpa": {"mean": 121.979, "standard_error": 5.995, "cells": 6}, "refractive_index": {"mean": 2.187, "standard_error": 0.009, "cells": 4}, "static_dielectric_constant": {"mean": 23.541, "standard_error": 0.99, "cells": 4}, "tauc_gap_ev": {"mean": 4.554, "standard_error": 0.161, "cells": 4}, "mean_coordination": {"mean": 6.385, "standard_error": 0.05, "cells": 6}, "mean_bond_length_angstrom": {"mean": 2.114, "standard_error": 0.004, "cells": 6}, "formation_energy_ev_per_atom": {"mean": -3.623, "standard_error": 0.008, "cells": 6}, "reuss_lower_bound_on_youngs_modulus_gpa": 100.965, "neighbours": {"Hf": {"O": {"number": 6.278, "median_distance_angstrom": 2.096}}, "O": {"Hf": {"number": 0.282, "median_distance_angstrom": 2.096}, "Ti": {"number": 0.21, "median_distance_angstrom": 1.904}, "Zr": {"number": 2.7, "median_distance_angstrom": 2.132}}, "Ti": {"O": {"number": 5.25, "median_distance_angstrom": 1.904}}, "Zr": {"O": {"number": 6.506, "median_distance_angstrom": 2.132}}}, "spectrum": {"note": "Near and below the gap it includes the defect states that so fast a quench leaves.", "photon_energy_ev": [3.6, 4.1, 4.6, 5.1, 5.6, 6.1, 6.6, 7.1, 7.6], "epsilon_2": [0.0, 0.001, 0.022, 0.335, 0.858, 1.995, 3.594, 5.082, 5.798]}, "notes_on_the_results": {"remarks": ["2 of the 6 melts showed Bragg peaks at first, and ended amorphous only when cooled again, faster.", "HSE06's highest filled and lowest empty levels at Γ, which may be a defect's, lie 4.65, 5.00, 4.10, 4.64 eV apart in the cells. It puts the six levels on each side of the gap 1.21 eV further apart, on average, than r²SCAN does.", "Tauc's line is fitted to the cells' mean r²SCAN spectrum of independent electrons, raised by that much, where α is 30,000 to 200,000 cm⁻¹. α first reaches 10,000 cm⁻¹ at 4.85 eV and 100,000 cm⁻¹ at 5.70 eV.", "The cells' own indices are 2.202, 2.163, 2.185, 2.200, and those cells' mean density is 5.666 g/cm³."]}, "run_times": ["melt and quench on the learned potential PET-MAD-S 1.6 (with VASP's single points, to correct its pressure), 6 runs (99 to 102 atoms): 4,403 to 8,741 s each on 4 vCPUs (AMD EPYC, Intel Xeon).", "r²SCAN+rVV10 relaxation in VASP, 6 runs (99 to 102 atoms): 302 to 1,382 s each on 16 vCPUs (AMD EPYC).", "r²SCAN response to a field in VASP, 4 runs (99 to 102 atoms): 1,011 to 1,530 s each on 16 vCPUs (AMD EPYC, Intel Xeon).", "r²SCAN+rVV10 force constants in VASP, 4 runs (99 to 102 atoms): 787 to 1,188 s each on 16 vCPUs (AMD EPYC, Intel Xeon).", "r²SCAN+rVV10 elastic constants in VASP, 6 runs (99 to 102 atoms): 962 to 1,550 s each on 16 vCPUs (AMD EPYC, Intel Xeon).", "HSE06 levels in VASP, 4 runs (99 to 102 atoms): 221 to 386 s each on 16 vCPUs (AMD EPYC, Intel Xeon).", "r²SCAN optical spectrum in VASP, 4 runs (99 to 102 atoms): 614 to 1,174 s each on 16 vCPUs (AMD EPYC)."]}